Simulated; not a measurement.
{"formula": "RbPt2S3", "space_group": "R-3m", "property": "point defect", "of": {"defect": "As on S's site"}, "method": {"name": "r²SCAN supercell at one k-point, searched from several starting structures in PBEsol, corrected for its size, and set against HSE06's band edges", "program": "VASP 6.6.1, with our DFT code for the band edges and the permittivity, and pydefect 0.10.1 for the correction", "known_error": "Twenty-four acceptors' levels were 0.26 eV from measured ones on average, and mostly too deep; formation energies were 0.5 eV off for Schottky and Frenkel pairs, nearly all in halides, and a like calculation of neutral oxygen vacancies was 0.8 eV off."}, "notes": ["Charges from +1 to −1 were calculated, in a supercell of 48 atoms whose images lie 10.6 Å apart. There, at one mean-value k-point, away from Γ, VASP relaxed eight defect structures with PBEsol, and then, with r²SCAN, the best at each charge that the defect held. A relaxation stops, often at its first step in the second functional, once it is predicted to gain under 4 meV more in the first or 8 meV in the second, and that gain is counted. One that runs out of steps may have up to 50 meV left. The size correction (after Kumagai and Oba) uses a static permittivity of 5.3 to 12.5 by axis.", "Only the nearest neighbours are listed, so longer bonds may be left out.", "The remaining notes are on the crystal's structure and ground state.", "The gap in r²SCAN is typically 20 to 30% too narrow, by our tests.", "With spin–orbit coupling a gap in r²SCAN is usually too narrow, so it needn't be nearer the real one than the gap without."], "values": {"host_band_gap_eV": 2.17, "stable_charges": [1, 0, -1], "transition_levels": [{"charges": "+1/0", "above_valence_band_eV": 0.63, "below_conduction_band_eV": 1.54}, {"charges": "0/-1", "above_valence_band_eV": 1.12, "below_conduction_band_eV": 1.05}], "formation_energy_with_fermi_level_at_valence_band_top_eV": {"+1": 0.58, "0": 1.2, "-1": 2.32}, "formation_energy_with_fermi_level_in_mid_gap_eV": 1.2, "growth_for_these_energies": {"favours_the_defect": "most", "chemical_potentials_from_elements_at_0_K_eV": {"As": -0.89, "S": -1.07}, "in_equilibrium_with": ["solid Rb₂Pt₃S₄ from the Materials Project", "solid PtAs₂ from the Materials Project"]}, "unpaired_electrons": {"+1": 0, "0": 1, "-1": 0}, "capture_of_a_carrier": {"charge_before": -1, "captures": "hole", "zero_phonon_line_eV": 1.12, "relaxation_energy_eV": 0.24, "mean_phonon_energy_meV": 18, "huang_rhys_factor": 13.3, "classical_barrier_to_nonradiative_capture_eV": 0.8, "emission_peak_if_radiative_eV": 0.88, "emission_width_at_300_K_eV": 0.27}}, "structure": {"cell": {"a": 7.096, "c": 20.192}, "sites": [["Rb", "6c", 0, 0, 0.194], ["Pt", "3a", 0, 0, 0], ["Pt", "9e", 0.5, 0, 0], ["S", "18h", 0.1628, 0.8372, 0.6086]], "relaxed_in": "r²SCAN", "starting_structure": "a calculated one from the Materials Cloud three-dimensional crystals database, as copied in the data set Massive Atomic Diversity"}, "ground_state": {"method": "r²SCAN", "program": "our DFT code", "energy_above_hull_meV_per_atom": 0, "magnetic_order": "none"}, "notes_on_the_results": {"notes": ["Aligned by the mean electrostatic potential, HSE06's valence-band top lies 0.49 eV below r²SCAN's, and its conduction-band bottom 0.25 eV above r²SCAN's, whose gap is 1.44 eV with the supercell's settings. These values leave out spin–orbit coupling, which narrows the ground state's gap by 0.10 eV. Unless it is said below, a deep level stays put while those edges move, so its depth changes by that edge's shift.", "At a charge of −1, it has 3 Pt at 2.41 to 2.49 Å, where S had 3 Pt at 2.34 to 2.40 Å. At a charge of 0, with one unpaired electron and 52% of the atoms' spin on one As and two Pt, it has 3 Pt at 2.36 to 2.44 Å, where S had 3 Pt at 2.34 to 2.40 Å. At a charge of +1, it has 3 Pt at 2.32 to 2.39 Å, where S had 3 Pt at 2.34 to 2.40 Å.", "At a charge of −1 the defect can capture a hole from the valence-band top, which frees 1.12 eV. The atoms then move, by 3.3 amu^½ Å in mass-weighted distance, and give 0.24 eV to phonons, so the emission peaks at 0.88 eV. Of that relaxation, 0.07 eV is the correction for the cell's size, mostly for the ions' polarisation beyond it. The motion and its forces are only those within the cell. By the forces that set off that motion, the phonons' mean energy is 18 meV, and so the Huang–Rhys factor is 13. That makes the band 0.16 eV wide at half its height in the cold, and 0.27 eV at 300 K. The two states' parabolas cross 0.80 eV up, which is the classical barrier to capture without light. Any error in HSE06's gap passes into these energies. Stiff modes rule the phonons' mean energy, so the Huang–Rhys factor is a lower bound. In our tests in GaN, this method's emission peaks were 0.15 to 0.9 eV too low."]}, "run_times": {"this_property": ["Our DFT code, r²SCAN single point (12 atoms, 50 k-points): 7 s on 4 vCPUs (AMD EPYC).", "Our DFT code, HSE06 single point with band energies (12 atoms, 4×4×4 k-mesh, bands at 1 k-point): 53 s on 16 vCPUs (AMD EPYC).", "Our DFT code, r²SCAN single point with band energies (12 atoms, 4×4×4 k-mesh, bands at 4 k-points): 9 s on 4 vCPUs (AMD EPYC).", "Our DFT code, r²SCAN DFPT Γ-point phonons, permittivity and Born charges with their ground state (12 atoms, 108 k-points, further k-points of its own for the field's response): 54 s on 16 vCPUs (AMD EPYC).", "pydefect, finite-size charge corrections, 8 runs: 2 to 3 s each on 4 vCPUs (AMD EPYC), summing to 21 s.", "Its runs, timed or not, include those on the perfect crystal, and any on an element, but not those behind its hull of competing phases."]}}